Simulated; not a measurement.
{"formula": "Ba10Bi4O3", "space_group": "I4/mmm", "property": "surface energy and work function", "of": {"face": "(0 0 1)", "terminations": ["BaBi, with Ba2O at 2.71 Å beneath it as cut", "Ba2O, with Bi at 2.45 Å beneath it as cut"]}, "method": {"name": "r²SCAN+rVV10 on a slab", "program": "dft", "known_error": "In our r²SCAN tests, work functions were 0.2 eV too low on average and up to 0.7 (37 faces of 16 crystals), and five elements' mean surface energies within 21% of measurement; compounds' are untested."}, "notes": ["The surface stress is rough: in our test on one face of a metal, it went from 0.8 to 1.9 N/m with the mesh and the thickness.", "The cut breaks 13.9 Ba–Bi (3.85 Å) and 3.5 Ba–O (2.75 Å) bonds per nm², for the two new faces together.", "The slab's two sides differ, so its energy and stress are their means, and any pair of numbers is in the order of the terminations.", "The slab is bare and stoichiometric. A learned potential (PET-OMat) chose its cut and starting positions, from which r²SCAN+rVV10 relaxed it, with its middle held. A reconstruction may have been missed, and no other thickness was tried.", "The values leave out spin–orbit coupling."], "caution": "Some of these results are doubtful; see the notes after them.", "structure": {"cell": {"a": 5.371, "c": 39.875}, "sites": [["Ba", "4c", 0, 0.5, 0], ["Ba", "4e", 0, 0, 0.0681], ["Ba", "4e", 0, 0, 0.2129], ["Ba", "8g", 0, 0.5, 0.137], ["Bi", "4e", 0, 0, 0.3016], ["Bi", "4e", 0, 0, 0.4321], ["O", "2a", 0, 0, 0], ["O", "4e", 0, 0, 0.1371]], "relaxed_in": "r²SCAN+rVV10", "starting_structure": "a calculated one from the Alexandria database", "slab": {"atoms": 17, "thickness_A": 19.9, "surface_cell": {"a": 5.37, "b": 5.37, "gamma": 90.0}}}, "values": {"mean_surface_energy_J_per_m2": 0.46, "work_function_eV": [1.95, 3.03], "mean_tensile_surface_stress_averaged_over_directions_N_per_m": 0.8, "outer_atoms_move_out_from_slab_middle_A": [{"Ba": 0.2, "Bi": -0.21}, {"Ba": 0.08, "O": -0.34}]}, "ground_state": {"method": "r²SCAN+rVV10", "program": "dft", "energy_above_hull_meV_per_atom": 20, "magnetic_order": "none"}, "notes_on_the_results": {"notes": ["Those differ slightly, which adds to the error of any difference between the runs, and can by itself fail a check.", "Another cut of this face gives 0.43 J/m², as the mean of its two sides."]}, "run_times": {"this_property": ["The learned potential PET-OMat, first guess at the structure, which DFT may not use (17 atoms): 10 s on 4 vCPUs (AMD EPYC).", "The learned potential PET-OMat, screening and relaxations of candidate slabs, 4 runs: from 3.2 min (at most 112 atoms, 1 face) to 7.6 min (at most 112 atoms, 12 faces) on 16 vCPUs (AMD EPYC), summing to 19 min.", "r²SCAN+rVV10 relaxation in a fixed cell (17 atoms, 49 k-points, cell with vacuum, 7 steps): 2.5 min on 16 vCPUs (AMD EPYC).", "r²SCAN+rVV10 single point (17 atoms, 121 k-points, cell with vacuum): 45 s on 16 vCPUs (AMD EPYC).", "r²SCAN+rVV10 single point, 11 runs: from 28 s (17 atoms, 121 k-points, cell with vacuum) to 5.5 min (68 atoms, 22 k-points, cell with vacuum) on 16 vCPUs (AMD EPYC), summing to 25 min.", "r²SCAN+rVV10 relaxation in a fixed cell, 6 runs (cell with vacuum): from 24 s (17 atoms, 49 k-points, 5 steps) to 12 min (102 atoms, 8 k-points, 10 steps) on 16 vCPUs (AMD EPYC), summing to 23 min.", "Together these used 19 vCPU-hours.", "These runs were for 7 cuts of its faces together."]}}